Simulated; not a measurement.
{"formula": "ScPt4In3", "space_group": "I4/mmm", "property": "Bader charges", "method": {"name": "r²SCAN, with Bader's analysis of the density", "program": "our DFT code", "known_error": "In our tests on over 100 crystals, our DFT code's and VASP's mean charges of an element differed by 0.01 e in the median, and by about 0.3 e at most, in perchlorates, where our DFT code's match a calculation with all the electrons."}, "notes": ["Sites are numbered by element in the order of the structure's list, and are given only where an element's atoms differ by 0.05 e or more.", "A Bader charge is not an oxidation state: in a salt it's usually smaller, and in an alloy it also counts how the atoms share the space.", "Our own script averages the atoms' charges, and gives any maximum of the density on a bond between two like atoms of a non-metal or metalloid to those atoms.", "Electrons between the atoms, as in an electride, count as an atom's unless the density has a maximum there.", "The values leave out spin–orbit coupling."], "structure": {"cell": {"a": 4.558, "c": 13.568}, "sites": [["Sc", "2a", 0, 0, 0], ["Pt", "8g", 0, 0.5, 0.1237], ["In", "2b", 0, 0, 0.5], ["In", "4e", 0, 0, 0.2499]], "relaxed_in": "r²SCAN", "starting_structure": "a calculated one from the Alexandria database"}, "values": {"mean_charges_e": {"Sc": 1.7, "Pt": -1.06, "In": 0.84}, "charges_of_unlike_sites_e": {"In1": 0.81, "In2": 0.86}, "mean_basin_volumes_Å3": {"Sc": 9.9, "Pt": 21.6, "In": 14.9}}, "ground_state": {"method": "r²SCAN", "program": "our DFT code", "energy_above_hull_meV_per_atom": 101, "magnetic_order": "none"}, "run_times": {"this_property": ["Our DFT code, r²SCAN single point with Bader charges (8 atoms, 800 k-points): 21 s on 4 vCPUs (AMD EPYC)."]}}